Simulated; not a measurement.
{"formula": "Mo3Cr3B4", "space_group": "Amm2", "property": "electric field gradients and quadrupole couplings", "method": {"name": "r²SCAN", "program": "dft", "known_error": "In our tests on 74 crystals, none a known magnet or with a U, 83 quadrupole couplings lay typically 10% from the measured ones, but small ones can be far off, and in four salts with nearly degenerate d orbitals Fe's Mössbauer splittings were mostly 1.6 to 3 times too large."}, "notes": ["The gradients are for atoms at rest. Vzz is the tensor's principal value of largest size. A coupling is the size of eQVzz/h, for the isotope's tabulated quadrupole moment Q (Stone, IAEA, INDC(NDS)-0833, 2021). A site's number counts its element's sites in the structure's order.", "The gradients are those of the magnetic state, whose order, uneven filling of the orbitals or slight distortion can give a site a gradient or an asymmetry that the structure's symmetry forbids. Where it makes a site's atoms differ, the largest is given. An NQR line leaves out the hyperfine field of that order, which would split it.", "The remaining notes are on the crystal's structure and ground state.", "r²SCAN puts the magnetic metals Cr, Fe and Co too low in energy beside many of their compounds, so one that has been made can seem unstable, most of all where that element is among its competing phases.", "r²SCAN can give a metal moments that are too large, or that the real one lacks, and can choose the wrong order."], "caution": "Some of these results are doubtful; see the notes after them.", "values": {"sites": {"Mo1": {"Vzz_1e21_V_per_m2": 1.9, "asymmetry": 0.24, "isotope": "95Mo", "quadrupole_coupling_size_MHz": 1.01, "highest_NQR_line_MHz": 0.3}, "Mo2": {"Vzz_1e21_V_per_m2": -2.29, "asymmetry": 0.6, "isotope": "95Mo", "quadrupole_coupling_size_MHz": 1.22, "highest_NQR_line_MHz": 0.344}, "Cr1": {"Vzz_1e21_V_per_m2": -2.68, "asymmetry": 0.39, "isotope": "53Cr", "quadrupole_coupling_size_MHz": 9.71, "highest_NQR_line_MHz": 4.98}, "Cr2": {"Vzz_1e21_V_per_m2": 1.69, "asymmetry": 0.27, "isotope": "53Cr", "quadrupole_coupling_size_MHz": 6.13, "highest_NQR_line_MHz": 3.1}, "B1": {"Vzz_1e21_V_per_m2": 0.18, "asymmetry": 0.18, "Vzz_axis": "along c (towards a neighbouring B)", "isotope": "11B", "quadrupole_coupling_size_MHz": 0.176, "highest_NQR_line_MHz": 0.089}, "B2": {"Vzz_1e21_V_per_m2": 0.28, "asymmetry": 0.68, "Vzz_axis": "along c (towards a neighbouring B)", "isotope": "11B", "quadrupole_coupling_size_MHz": 0.277, "highest_NQR_line_MHz": 0.149}, "B3": {"Vzz_1e21_V_per_m2": 0.16, "asymmetry": 0.97, "isotope": "11B", "quadrupole_coupling_size_MHz": 0.152, "highest_NQR_line_MHz": 0.087}}}, "structure": {"cell": {"a": 3.101, "b": 8.149, "c": 8.1}, "sites": [["Mo", "2a", 0, 0, 0], ["Mo", "4d", 0, 0.1775, 0.3261], ["Cr", "2a", 0, 0, 0.6472], ["Cr", "4e", 0.5, 0.2484, 0.5754], ["B", "2b", 0.5, 0, 0.2117], ["B", "2b", 0.5, 0, 0.4461], ["B", "4e", 0.5, 0.1111, 0.8178]], "relaxed_in": "r²SCAN", "starting_structure": "a calculated one from the Alexandria database"}, "ground_state": {"method": "r²SCAN", "program": "dft", "energy_above_hull_meV_per_atom": 32, "magnetic_order": "antiferromagnetic"}, "notes_on_the_results": {"notes": ["By Löwdin's projections, B1's p orbital along the axis of Vzz holds 0.85 electrons, and the two across it 0.91 each on average; B2's p orbital along the axis of Vzz holds 0.84 electrons, and the two across it 0.92 each on average; B3's p orbital along the axis of Vzz holds 0.88 electrons, and the two across it 0.90 each on average. These counts move charge from anions to cations, so they compare only between sites with like neighbours, and to about 0.03 electron. In our tests an imbalance of under 0.2 electron followed the gradient poorly.", "At Mo1, Mo2, Cr1 and Cr2, a coarser mesh of k-points may change the gradient by up to a quarter, or by 0.04 × 10²¹ V/m² where it is small.", "Where the asymmetry is near 1, Vzz's sign and axis say little.", "The remaining notes are on the crystal's structure and ground state.", "Learned potentials relaxed some other structures of this formula and put them higher, and DFT didn't calculate them, so one may still be lower."]}, "run_times": {"this_property": ["r²SCAN single point with electric field gradients, 2 runs (20 atoms, spin-polarised): 78 s (450 k-points) and 1.7 min (936 k-points) on 16 vCPUs (AMD EPYC).", "r²SCAN single point (20 atoms, 450 k-points, spin-polarised): 86 s on 16 vCPUs (AMD EPYC).", "Together these used 71 vCPU-minutes."]}}